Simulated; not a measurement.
{"material": "amorphous Co₇₆P₁₇Zr₇", "nominal_atomic_percent": {"Co": 76.0, "P": 17.0, "Zr": 7.0}, "how_its_cells_were_made": "The learned potential PET-OMat-S 1.0 cooled 4 melts of about 100 atoms (starting temperature 1600 to 1800 K) at 17 to 20 K/ps, with its pressure corrected to DFT's, to 45% of their starting temperature, and then to 300 K in a few ps. VASP, in r²SCAN at one k-point, with collinear spin from a ferromagnetic start, then relaxed each glass's atoms and volume at 0 K. So fast a quench leaves more disorder than a real glass has, and the composition may really crystallise or unmix.", "cell": "Number 3 of 3. One cell's values scatter about the glass's.", "atoms_in_the_cell": {"Co": 75, "P": 17, "Zr": 7}, "structure": {"method": "A learned potential's quench, relaxed in r²SCAN by VASP.", "cubic_cell_side_angstrom": 10.475, "positions_angstrom": {"Co": [[5.08, 1.5, 3.03], [7.48, 7.77, 6.3], [6.63, 8.68, 8.32], [3.13, 10.22, 7.2], [8.65, 3.07, 5.0], [1.51, 0.25, 4.9], [6.74, 9.54, 0.22], [7.04, 6.26, 8.22], [5.26, 2.68, 7.82], [0.73, 6.66, 6.63], [7.6, 3.12, 1.01], [10.01, 0.98, 8.51], [6.38, 7.48, 4.06], [6.77, 4.16, 6.67], [4.83, 0.62, 0.76], [1.39, 1.97, 10.1], [5.81, 9.67, 3.02], [3.95, 5.26, 10.39], [5.21, 4.87, 8.54], [5.18, 2.92, 10.33], [7.98, 7.27, 10.11], [5.25, 2.32, 5.37], [2.85, 1.9, 1.87], [4.28, 10.43, 4.94], [1.42, 6.87, 2.52], [9.52, 5.12, 9.09], [0.72, 3.52, 8.19], [9.08, 8.95, 0.76], [7.27, 0.91, 4.5], [4.58, 9.42, 9.18], [10.13, 3.23, 1.0], [8.85, 5.5, 6.79], [8.78, 3.08, 7.52], [5.69, 6.27, 6.09], [10.39, 6.83, 0.33], [1.37, 4.79, 10.19], [3.19, 6.74, 5.94], [4.97, 3.86, 2.02], [2.44, 8.17, 7.91], [3.14, 3.54, 8.71], [4.07, 8.05, 3.85], [8.01, 10.32, 6.84], [5.48, 0.41, 7.1], [9.19, 7.48, 8.11], [6.73, 5.39, 2.65], [9.02, 1.84, 2.78], [8.62, 9.21, 4.57], [7.32, 4.01, 9.13], [6.26, 5.23, 0.35], [9.29, 0.83, 0.43], [10.46, 5.52, 4.53], [0.47, 9.01, 9.53], [0.81, 8.16, 4.44], [6.97, 1.02, 1.74], [6.91, 2.97, 3.28], [1.89, 4.62, 6.02], [8.52, 5.3, 0.79], [3.45, 3.64, 4.11], [4.2, 4.45, 6.44], [2.57, 5.66, 8.08], [4.86, 8.55, 6.45], [4.5, 6.99, 8.08], [6.79, 7.63, 1.67], [4.46, 5.76, 3.97], [2.67, 4.83, 2.04], [4.68, 6.52, 1.84], [8.93, 4.28, 2.89], [4.64, 8.79, 1.18], [3.89, 1.23, 9.1], [10.31, 10.1, 2.79], [8.64, 9.58, 9.01], [7.78, 5.51, 4.75], [5.54, 7.29, 10.06], [2.63, 10.14, 0.09], [10.44, 1.72, 6.32]], "P": [[0.77, 6.86, 8.8], [6.46, 9.49, 5.29], [0.3, 5.16, 1.74], [7.99, 9.65, 2.47], [2.26, 5.66, 4.15], [7.2, 1.93, 6.51], [10.35, 3.93, 6.18], [2.95, 3.38, 0.39], [0.72, 1.33, 1.66], [0.71, 8.68, 1.33], [3.09, 1.54, 4.04], [5.81, 4.3, 4.64], [9.32, 2.8, 9.58], [1.62, 0.24, 8.68], [9.65, 0.65, 4.67], [9.44, 7.31, 5.47], [2.67, 8.9, 5.5]], "Zr": [[7.03, 1.21, 9.22], [9.14, 7.15, 2.79], [2.7, 7.44, 0.07], [2.66, 9.79, 2.69], [2.64, 2.1, 6.58], [0.17, 9.44, 6.8], [0.82, 2.97, 3.77]]}}, "density": {"method": "The volume that VASP's r²SCAN gave after the learned potential's quench.", "known_error": "Against 31 measured amorphous metals it was 3% high on average, and its root-mean-square error in a change was 9%.", "g_per_cm3": 8.07}}